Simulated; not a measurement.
{"formula": "Pd2CuZn9", "space_group": "P-1", "property": "electric field gradients and quadrupole couplings", "method": {"name": "r²SCAN", "program": "our DFT code", "known_error": "In our tests on 74 crystals, 83 quadrupole couplings of various elements lay typically 10% from the measured ones, and within 25% four times in five, though small ones can be far off."}, "notes": ["The gradients are for atoms at rest. Vzz is the tensor's principal value of largest size. A coupling is the size of eQVzz/h, for the isotope's tabulated quadrupole moment Q (Stone, IAEA, INDC(NDS)-0833, 2021). A site's number counts its element's sites in the structure's order.", "The gradient at Pd is what is left of large parts that cancel. In our repeats of gradients over 0.3 × 10²¹ V/m² that passed our other checks, our DFT code's and VASP's sizes differed by over a quarter at 3 of 36 sites of Pd and 12 of 55 of Pt."], "caution": "Some of these results are doubtful; see the notes after them.", "values": {"sites": {"Pd": {"Vzz_1e21_V_per_m2": -3.58, "asymmetry": 0.57, "isotope": "105Pd", "quadrupole_coupling_size_MHz": 57.2, "highest_NQR_line_MHz": 16.2}, "Cu": {"Vzz_1e21_V_per_m2": -3.77, "asymmetry": 0.19, "Vzz_axis": "towards a neighbouring Pd", "isotope": "63Cu", "quadrupole_coupling_size_MHz": 20.0, "highest_NQR_line_MHz": 10.1}, "Zn1": {"Vzz_1e21_V_per_m2": -5.34, "asymmetry": 0.07, "isotope": "67Zn", "quadrupole_coupling_size_MHz": 15.8, "highest_NQR_line_MHz": 4.72}, "Zn2": {"Vzz_1e21_V_per_m2": 1.67, "asymmetry": 0.84, "isotope": "67Zn", "quadrupole_coupling_size_MHz": 4.92, "highest_NQR_line_MHz": 1.34}, "Zn3": {"Vzz_1e21_V_per_m2": -2.42, "asymmetry": 0.93, "isotope": "67Zn", "quadrupole_coupling_size_MHz": 7.14, "highest_NQR_line_MHz": 1.91}, "Zn4": {"Vzz_1e21_V_per_m2": -2.44, "asymmetry": 0.56, "isotope": "67Zn", "quadrupole_coupling_size_MHz": 7.19, "highest_NQR_line_MHz": 2.05}, "Zn5": {"Vzz_1e21_V_per_m2": 1.32, "asymmetry": 0.71, "isotope": "67Zn", "quadrupole_coupling_size_MHz": 3.9, "highest_NQR_line_MHz": 1.08}}}, "structure": {"cell": {"a": 4.753, "b": 6.128, "c": 5.789, "alpha": 84.09, "beta": 84.9, "gamma": 83.37}, "sites": [["Pd", "2i", 0.2515, 0.5941, 0.8965], ["Cu", "1a", 0, 0, 0], ["Zn", "1h", 0.5, 0.5, 0.5], ["Zn", "2i", 0.0059, 0.6708, 0.3206], ["Zn", "2i", 0.2448, 0.2536, 0.2416], ["Zn", "2i", 0.2495, 0.9252, 0.5842], ["Zn", "2i", 0.4985, 0.8308, 0.1606]], "relaxed_in": "r²SCAN", "starting_structure": "a calculated one from the Alexandria database"}, "ground_state": {"method": "r²SCAN", "program": "our DFT code", "energy_above_hull_meV_per_atom": 76, "magnetic_order": "none"}, "notes_on_the_results": {"notes": ["By Löwdin's projections, Cu's d orbitals hold 9.83 electrons, and dxy + dx²−y² − (dxz + dyz)/2 − dz² is −0.01, with z along the axis of Vzz. These counts move charge from anions to cations, so they compare only between sites with like neighbours, and to about 0.03 electron. A positive imbalance makes Vzz more positive, but uneven p orbitals, which aren't counted, often outweigh it.", "At Pd, Zn1, Zn2, Zn3, Zn4 and Zn5, a coarser mesh of k-points may change the gradient by up to a quarter, or by 0.04 × 10²¹ V/m² where it is small.", "Where the asymmetry is near 1, Vzz's sign and axis say little.", "The remaining notes are on the crystal's structure and ground state.", "Started from a learned potential's guess instead, DFT relaxes the crystal into another form, with space group P-1 and 13.75 Å³ per atom, which is 14 meV per atom lower, and which the energy above the hull doesn't count."]}, "run_times": {"this_property": ["Our DFT code, r²SCAN single point with electric field gradients, 2 runs (12 atoms): 27 s (560 k-points) and 46 s (1,210 k-points) on 16 vCPUs.", "Our DFT code, r²SCAN single point (12 atoms, 560 k-points): 54 s on 16 vCPUs (Intel Xeon).", "Together these used 34 vCPU-minutes."]}}